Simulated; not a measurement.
{"formula": "Sb2(SO4)3", "space_group": "P2_1/c", "property": "point defect", "of": {"defect": "Mg on Sb's site", "site": ["Sb", "4e", 0.3487, 0.0552, 0.7793]}, "method": {"name": "HSE06 supercell at one k-point, with the atoms held where r²SCAN left them after a search in PBEsol, and corrected for its size", "program": "VASP 6.6.1, with our DFT code for the band gap and the permittivities, and pydefect 0.10.1 for the correction", "known_error": "Only two deep acceptors' levels were checked, which were 0.06 and 0.13 eV deeper than measured; it binds localised holes less deeply than our study in r²SCAN, by up to 2 eV in the widest gaps."}, "notes": ["Only the nearest neighbours are listed, so longer bonds may be left out.", "The remaining notes are on the crystal's structure and ground state.", "The gap in r²SCAN is typically 20 to 30% too narrow, by our tests.", "With spin–orbit coupling a gap in r²SCAN is usually too narrow, so it needn't be nearer the real one than the gap without."], "caution": "Some of these results are doubtful; see the notes after them.", "values": {"host_band_gap_eV": 5.58, "stable_charges": [0, -1], "further_charges_may_be_stable": true, "transition_levels": [{"charges": "0/-1", "above_valence_band_eV": null, "below_conduction_band_eV": null}]}, "structure": {"cell": {"a": 13.169, "b": 4.822, "c": 17.804, "beta": 126.43}, "sites": [["Sb", "4e", 0.1223, 0.1969, 0.4429], ["Sb", "4e", 0.3487, 0.0552, 0.7793], ["S", "4e", 0.1625, 0.6297, 0.6091], ["S", "4e", 0.1779, 0.6759, 0.3306], ["S", "4e", 0.4419, 0.0574, 0.6123], ["O", "4e", 0.0524, 0.5058, 0.5981], ["O", "4e", 0.0948, 0.5537, 0.2387], ["O", "4e", 0.1551, 0.5606, 0.3989], ["O", "4e", 0.1361, 0.5912, 0.0705], ["O", "4e", 0.1702, 0.5248, 0.8338], ["O", "4e", 0.2072, 0.057, 0.0666], ["O", "4e", 0.2712, 0.641, 0.7112], ["O", "4e", 0.3128, 0.5882, 0.3714], ["O", "4e", 0.3184, 0.0663, 0.5193], ["O", "4e", 0.4339, 0.5474, 0.1851], ["O", "4e", 0.4701, 0.1115, 0.3938], ["O", "4e", 0.4849, 0.1422, 0.1313]], "relaxed_in": "r²SCAN", "starting_structure": "a calculated one from the Open Quantum Materials Database"}, "ground_state": {"method": "r²SCAN", "program": "our DFT code", "energy_above_hull_meV_per_atom": 0, "magnetic_order": "none"}, "notes_on_the_results": {"notes": ["Charges from +1 to −1 were calculated, in a supercell of 136 atoms whose images lie 9.6 Å apart. There, at one mean-value k-point, away from Γ, VASP relaxed ten defect structures with PBEsol, and then, with r²SCAN, the best at each charge that the defect held. A relaxation stops, often at its first step in the second functional, once it is predicted to gain under 4 meV more in the first or 8 meV in the second, and that gain is counted. One that runs out of steps may have up to 50 meV left. The size correction (after Kumagai and Oba) uses a static permittivity of 17 to 26 by axis. Of two sites it is on the one that is lowest at a charge of −1, by 0.04 eV in PBEsol. Its other charges were started only there, and on another site its levels may differ.", "VASP then ran HSE06 on two of the defect's structures and on the perfect cell, with the atoms held. Those are the states that were stable in r²SCAN or might become so, and the hybrid hasn't tested any other charge. The valence-band top is the perfect cell's highest level, moved by r²SCAN's step from its k-point to the true top, and the gap of 5.6 eV is HSE06's by our DFT code. These values leave out spin–orbit coupling, which narrows the ground state's gap by 0.11 eV.", "As the Fermi level rises through the gap, the defect's charge goes from 0 to −1. (0/−1) isn't settled: at a charge of 0, the study in r²SCAN, with self-interaction taken out, traps its hole, and the hybrid binds it less than that study does, and by under 0.6 eV if at all, on a structure from that study. It isn't known whether the defect can turn positive.", "Counting from the valence-band top, the study from r²SCAN's energies, in the same gap, has (0/−1) at 1.52 eV. That study's energy at a charge of 0 isn't plain r²SCAN's, whose self-interaction tends to spread a carrier. The trapped hole's energy is taken from its orbital, as calculated in the same structure without that carrier.", "At a charge of −1, it has 5 O at 1.95 to 2.12 Å, where Sb had 4 O at 2.02 to 2.33 Å, and lies 0.3 Å off the site.", "With self-interaction taken out, the study in r²SCAN traps a hole 1.52 eV from the valence-band top, at a charge of 0. Methods can differ by half an eV or more on such a carrier, even on one structure.", "These further numbers aren't settled. A state at a charge of 0 isn't counted, since a carrier is bound less than in r²SCAN with its self-interaction taken out. If it is counted, then by HSE06's own states, at 0 and −1, (0/−1) lies 0.50 eV above the valence-band top.", "No starting structure put a second hole into the first one's distortion, so a state with two may lie lower than any here, which would deepen its level or add one.", "HSE06 often makes so wide a gap too narrow, by a few tenths of an eV or, in the widest, by over 2 eV, so levels may lie further from one edge or both than is given, and one just inside the true gap may be missed.", "The remaining notes are on the crystal's structure and ground state.", "The ground state's band edges weren't searched for again with spin–orbit coupling, so its gap with that may be too wide."]}, "run_times": {"this_property": ["Our DFT code, r²SCAN single point (68 atoms, 12 k-points): 13 s on 16 vCPUs (AMD EPYC).", "Our DFT code, HSE06 single point with band energies (68 atoms, 8 k-points, bands at 1 k-point): 5.2 min on 32 vCPUs (AMD EPYC).", "Our DFT code, r²SCAN single point with band energies (68 atoms, 30 k-points, bands at 4 k-points): 21 s on 16 vCPUs (AMD EPYC).", "Our DFT code, r²SCAN DFPT Γ-point phonons, permittivity and Born charges with their ground state (68 atoms, 12 k-points, further k-points of its own for the field's response): 7.2 min on 16 vCPUs (AMD EPYC).", "pydefect, finite-size charge corrections, 19 runs: 2 to 5 s each on 4 vCPUs, summing to 58 s.", "Its runs, timed or not, include those on the perfect crystal, and the semilocal search for the defect's structures."]}}